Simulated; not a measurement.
{"formula": "C12H9GdN2O8", "space_group": "Cc", "property": "magnetic ground state among collinear orders", "method": {"name": "r²SCAN+rVV10", "program": "dft", "known_error": "On compounds whose moments are Gd's in our tests, it told rightly whether a magnet has a net moment or is an antiferromagnet in 74 of 88, and gave a net moment to 14 of the 68 antiferromagnets. Its competing phases and elements may have used any of our builds. Put on one zero, their energies agreed within 0.13 meV per atom in nine of ten, but about one magnetic run in fifty ended in another state."}, "notes": ["The moments are spins alone, and a site's is that within a sphere whose radius is about 0.4 of its atom's shortest bond.", "The gap in r²SCAN+rVV10 is typically 20 to 30% too narrow, by our tests."], "caution": "Some of these results are doubtful; see the notes after them.", "values": {"magnetic_order": "ferromagnetic", "kind_of_order_is_decided_in_this_method": false, "net_moment_μB_per_formula_unit": 7.0, "magnetisation_T": 0.25, "site_moments_μB": {"Gd": 6.88}}, "structure": {"cell": {"a": 17.571, "b": 10.232, "c": 7.278, "beta": 97.23}, "sites": [["N", "4a", 0, 0.0906, 0], ["N", "4a", 0.0276, 0.3217, 0.8662], ["H", "4a", 0.1172, 0.2152, 0.4132], ["H", "4a", 0.1102, 0.4042, 0.2329], ["H", "4a", 0.2054, 0.0943, 0.8815], ["H", "4a", 0.2281, 0.4547, 0.8023], ["H", "4a", 0.2386, 0.1379, 0.3235], ["H", "4a", 0.2594, 0.2243, 0.1585], ["H", "4a", 0.2823, 0.1988, 0.739], ["H", "4a", 0.3355, 0.0784, 0.7273], ["H", "4a", 0.488, 0.2645, 0.0255], ["Gd", "4a", 0.3944, 0.2397, 0.4553], ["C", "4a", 0.0131, 0.1415, 0.5025], ["C", "4a", 0.0361, 0.4449, 0.8118], ["C", "4a", 0.0691, 0.1057, 0.9421], ["C", "4a", 0.0837, 0.1301, 0.441], ["C", "4a", 0.0884, 0.2419, 0.8962], ["C", "4a", 0.107, 0.4965, 0.7826], ["C", "4a", 0.1139, 0.0065, 0.4123], ["C", "4a", 0.1639, 0.2898, 0.8805], ["C", "4a", 0.1711, 0.4191, 0.8189], ["C", "4a", 0.399, 0.4684, 0.1139], ["C", "4a", 0.465, 0.0241, 0.7798], ["C", "4a", 0.4734, 0.472, 0.0345], ["O", "4a", 0.1811, -0.0001, 0.3487], ["O", "4a", 0.2256, 0.2186, 0.9227], ["O", "4a", 0.2682, 0.2142, 0.2935], ["O", "4a", 0.3077, 0.1472, 0.6511], ["O", "4a", 0.36, 0.4279, 0.6096], ["O", "4a", 0.3808, 0.3626, 0.185], ["O", "4a", 0.4035, 0.0267, 0.3243], ["O", "4a", 0.4688, 0.1355, 0.7096]], "relaxed_in": "r²SCAN+rVV10", "starting_structure": "a measured one from the Crystallography Open Database"}, "ground_state": {"method": "r²SCAN+rVV10", "program": "dft", "energy_above_hull_meV_per_atom": 171}, "notes_on_the_results": {"notes": ["The lowest orders that were compared lie within 1 meV per magnetic atom of each other, so in this method the crystal would order only below about 10 K, if at all, unless other pairs of spins couple more strongly.", "The magnetic order is undecided, since the lowest states are too close to rank with confidence. One of them has opposed spins and no net moment, and the values are for another.", "This is the lowest state found from nine collinear starts. With the full k-points, and relaxed only where that promised a gain, the best other state, in which the share of Gd–Gd pairs that are opposed is all at 6.11 Å, all at 6.45 Å and all at 9.08 Å, lies within 0.1 meV per Gd of it. An order that turns over less often, as with two layers up and two down, or unevenly, as with one spin in four, lies closer to parallel spins, at 0.0 meV per Gd with the full k-points, but isn't counted as the best other state."]}}